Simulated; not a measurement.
{"formula": "BaPdCl4", "space_group": "Pbcn", "property": "vacancy", "of": {"defect": "Ba vacancy", "charge": 0}, "method": {"name": "r²SCAN+rVV10 supercell, relaxed in a fixed cell", "program": "dft", "known_error": "In 25 pure metals the vacancy's energy was 0.3 eV from the measured one on average and up to 1.1 eV off, and five vacancies other than O's in compounds with a gap were 0.2 to 1.1 eV too low; no alloy or metallic compound was checked, and of magnetic compounds only two oxides, whose O vacancies were 0.3 and 0.9 eV too high."}, "notes": ["Only the neutral defect was calculated, though in a crystal with a gap a charged one may cost less.", "The remaining notes are on the crystal's structure and ground state.", "In our tests on compounds of Rh, Ir, Pd, Pt or Au with oxygen or a halogen, the gap in r²SCAN+rVV10 was typically 30 to 50% narrower than HSE06's, which may itself be too wide."], "caution": "Some of these results are doubtful; see the notes after them.", "structure": {"cell": {"a": 6.849, "b": 12.544, "c": 7.408}, "sites": [["Ba", "4c", 0, 0.352, 0.25], ["Pd", "4a", 0, 0, 0], ["Cl", "8d", 0.1094, 0.1734, 0.5318], ["Cl", "8d", 0.2057, 0.4361, 0.6085]], "relaxed_in": "r²SCAN+rVV10", "starting_structure": "a measured one from the Crystallography Open Database"}, "values": {"formation_energy_with_its_atom_put_in_its_element_eV": null, "element_as": null, "change_of_net_moment_muB": null}, "ground_state": {"method": "r²SCAN+rVV10", "program": "dft", "energy_above_hull_meV_per_atom": 16, "magnetic_order": "none"}, "notes_on_the_results": {"notes": ["Those differ slightly, which adds to the error of any difference between the runs, and can by itself fail a check.", "Its energy isn't settled. Of the 53 atoms over 5.1 Å away, it moves 2 by more than the 0.5 Å that is allowed. The largest such move is Ba's 0.52 Å, so the supercell may be too small for it, or the crystal unstable. In a supercell of 72 atoms that repeats every 10.1 Å, the calculation gave 9.52 eV for the vacancy, against bcc Ba (space group Im-3m). The cell's net moment changed by 2.00 μB. A lone vacancy's energy in this crystal may be very different, so nothing here counts as a value. A learned potential (PET-OMat) gave DFT its first guess. Four further starting structures for DFT had a new bond between two of the vacancy's anions. Those gave no clearly lower form."]}, "run_times": {"this_property": ["The learned potential PET-OMat, relaxations of a supercell with a vacancy (71 atoms, 1 defect position): 66 s on 16 vCPUs (AMD EPYC).", "r²SCAN+rVV10 relaxation in a fixed cell, 13 runs (4 k-points): from 35 s (72 atoms, 7 steps) to 2.1 min (71 atoms, spin-polarised, 7 steps) on 16 vCPUs (AMD EPYC), summing to 16 min.", "r²SCAN+rVV10 single point, 24 runs: from 11 s (24 atoms, 36 k-points) to 89 s (71 atoms, 12 k-points, spin-polarised) on 16 vCPUs (AMD EPYC), summing to 18 min.", "r²SCAN+rVV10 single point (24 atoms, 12 k-points): 18 s on 4 vCPUs (AMD EPYC).", "r²SCAN+rVV10 single point, 3 runs (71 atoms, 4 k-points, spin-polarised): 4.2 to 8.4 min each on 16 vCPUs (AMD EPYC), summing to 20 min.", "Together these used 15 vCPU-hours.", "Its runs, timed or not, include those on the perfect crystal, but not any shared ones behind its element's energy."]}}